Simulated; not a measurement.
{"formula": "IrCu4Zn5", "space_group": "P4/mmm", "property": "plasma frequency and Fermi velocity", "method": {"name": "r²SCAN", "program": "The DFT code and BoltzTraP2 26.3.1", "known_error": "In our tests on 28 metals, its plasma frequencies missed the measured ones by 13% in the median and were mostly too high, most of all in the magnets Fe and FeSn, at 1.7 and 2.6 times the measured."}, "notes": ["BoltzTraP2 interpolated the bands from 162 irreducible k-points. The sums over the Fermi surface are at 300 K, without spin–orbit coupling. The plasma frequency is Drude's, unscreened. All electrons are taken to have one mean free path λ, which isn't calculated. Correlations that make electrons heavier are left out."], "values": {"plasma_frequency_eV": 6.6, "rms_fermi_velocity_1e5_m_per_s": 9.22, "resistivity_times_mean_free_path_1e-16_ohm_m2": 11.1, "lowest_plasma_frequency_eV": 5.09, "highest_plasma_frequency_eV": 7.24, "resistivity_times_mean_free_path_along_best_axis_1e-16_ohm_m2": 9.29, "resistivity_times_mean_free_path_along_worst_axis_1e-16_ohm_m2": 18.3}, "structure": {"cell": {"a": 2.988, "c": 14.204}, "sites": [["Ir", "1a", 0, 0, 0], ["Cu", "2g", 0, 0, 0.204], ["Cu", "2g", 0, 0, 0.401], ["Zn", "1d", 0.5, 0.5, 0.5], ["Zn", "2h", 0.5, 0.5, 0.1049], ["Zn", "2h", 0.5, 0.5, 0.3034]], "relaxed_in": "r²SCAN", "starting_structure": "a calculated one from the Alexandria database"}, "ground_state": {"method": "r²SCAN", "program": "dft", "energy_above_hull_meV_per_atom": 37, "magnetic_order": "none"}, "notes_on_the_results": {"notes": ["The plasma frequency is 7.24 eV in the ab plane and 5.09 along c, with a root mean square of 6.60. On their own k-mesh, these sums have 0.25 states per eV and atom at the Fermi level.", "The resistivity times λ is 9.29 × 10⁻¹⁶ Ω m² in the ab plane and 18.3 along c, with a harmonic mean of 11.1."]}, "run_times": {"this_property": ["r²SCAN single point with band energies (10 atoms, 324 k-points, bands at 77 k-points): 18 s on 4 vCPUs (AMD EPYC).", "r²SCAN single point with band energies, 2 runs (10 atoms, 324 k-points): 9 s (bands at 162 k-points) and 16 s (bands at 320 k-points) on 16 vCPUs.", "BoltzTraP2, band interpolation and Boltzmann transport, 2 runs (10 atoms, 8 bands): 13 s (77 irreducible k-points) and 13 s (162 irreducible k-points) on 4 vCPUs (AMD EPYC).", "Together these used 9.6 vCPU-minutes."]}}